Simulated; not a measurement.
{"formula": "GdLaSn2O7", "space_group": "Fd-3m", "property": "random alloy", "of": {"alloy": "(Gd1-xLax)2Sn2O7", "x": 0.5}, "method": {"name": "r²SCAN on a special quasirandom cell of 88 atoms, at 0 K and without the entropy of mixing; the gap is HSE06's without spin–orbit coupling, from that cell's highest filled level to its lowest empty one", "program": "The DFT code, and icet 4.0 for the arrangement", "known_error": "In our tests on crystals other than halides to which it gave 4 to 6 eV, HSE06 missed 14 measured band gaps by 0.4 eV on average, nearly always too narrow, and 28 edges of absorption by as much, either way."}, "notes": ["The gap is that of one small arrangement, whose outermost levels may lie on a few atoms, so it can differ in a larger cell.", "r²SCAN can choose the wrong magnetic order for an end member, or give one to a crystal that really has none.", "The distances are means over each shared site's 8 nearest atoms."], "structure": {"origin_choice": 2, "cell": {"a": 10.602}, "sites": [[{"Gd": 0.5, "La": 0.5}, "16c", 0, 0, 0], ["Sn", "16d", 0.5, 0.5, 0.5], ["O", "8a", 0.125, 0.125, 0.125], ["O", "48f", 0.4175, 0.125, 0.125]], "relaxed_in": "r²SCAN", "starting_structure": "one between the relaxed Gd2Sn2O7 and La2Sn2O7, both begun in the structure of Gd2Sn2O7, which is a calculated one from the Materials Project"}, "values": {"band_gap_eV": 4.47, "mixing_energy_meV_per_atom": 1.4, "interaction_parameter_eV_per_shared_site": 0.03, "formation_energy_eV_per_atom": -2.806, "net_spin_moment_μB_per_atom": 0.0, "mean_sizes_of_spin_moments_in_atomic_spheres_μB": {"Gd": 6.85}, "density_g_per_cm3": 7.2, "volume_Å3_per_atom": 13.54, "volume_above_vegards_law_percent": 0.0, "mean_nearest_neighbour_distances_Å": {"Gd–O": 2.48, "La–O": 2.54}}, "ground_state": {"method": "r²SCAN", "program": "dft", "energy_above_hull_meV_per_atom": 1}, "notes_on_the_results": {"notes": ["The cell's spins were started in the antiferromagnetic order that was found for Gd2Sn2O7. No other start was tried, so a lower state may exist, and a real alloy's spins may be disordered. The mixing energy is taken from each end member's own lowest state, which for La2Sn2O7 has no moments.", "The structure is the supercell's average, in Gd2Sn2O7's symmetry, and the atoms lie up to 0.11 Å from its sites. A learned potential took the relaxation's first steps, and DFT finished it.", "The formation energy is relative to ferromagnetic hcp Gd, double hcp La, grey Sn and O₂ molecules."]}, "run_times": {"this_property": ["r²SCAN single point, 8 runs (22 atoms, spin-polarised): from 6 s (3×3×3 k-mesh, light settings) to 40 s (5×5×5 k-mesh) on 4 vCPUs, summing to 2.2 min.", "r²SCAN single point, 2 runs (44 atoms, 32 k-points, spin-polarised, light settings): 14 to 15 s each on 16 vCPUs (AMD EPYC).", "r²SCAN relaxation (22 atoms, 3×3×3 k-mesh, spin-polarised, 5 steps): 15 s on 4 vCPUs (Intel Xeon 6975P-C).", "r²SCAN single point with band energies (22 atoms, 5×5×5 k-mesh, bands at 51 k-points, spin-polarised): 4 s on one H100 GPU.", "r²SCAN single point with band energies, 2 runs (22 atoms, spin-polarised): 25 s (3×3×3 k-mesh, bands at 10 k-points) and 68 s (5×5×5 k-mesh, bands at 4 k-points) on 4 vCPUs (Intel Xeon).", "r²SCAN+SOC single point with band energies (22 atoms, 3×3×3 k-mesh, bands at 10 k-points): 99 s on 16 vCPUs (AMD EPYC).", "The learned potential PET-MAD, first guess at the structure, which DFT may not use (22 atoms): 12 s on 4 vCPUs (AMD EPYC).", "r²SCAN single point, 2 runs (22 atoms): 10 s (3×3×3 k-mesh, spin-polarised) and 11 s (5×5×5 k-mesh) on 4 vCPUs (AMD EPYC).", "r²SCAN single point (88 atoms, 45 k-points, spin-polarised): 4.9 min on 16 vCPUs (AMD EPYC).", "r²SCAN relaxation (22 atoms, 3×3×3 k-mesh, 4 steps): 9 s on 4 vCPUs (AMD EPYC).", "r²SCAN relaxation (88 atoms, 12 k-points, spin-polarised, 6 steps): 2.6 min on 16 vCPUs (AMD EPYC).", "r²SCAN single point with band energies, 2 runs (22 atoms, 3×3×3 k-mesh): 7 s (bands at 2 k-points) and 16 s (bands at 20 k-points) on 4 vCPUs (AMD EPYC).", "r²SCAN single point with band energies, 2 runs (88 atoms, 45 k-points, spin-polarised): 5.1 min (bands at 7 k-points) and 8.1 min (bands at 36 k-points) on 16 vCPUs (AMD EPYC).", "The learned potential PET-OMat, relaxations of the shaken end members, with the choice of their supercell (88 atoms): 32 s on 4 vCPUs (AMD EPYC).", "icet and the learned potential PET-OMat, search for a special quasirandom structure, and its relaxation to start DFT from (88 atoms): 34 s on 4 vCPUs (AMD EPYC).", "HSE06 single point (88 atoms, 8 k-points, spin-polarised): 3.8 min on 32 vCPUs (AMD EPYC).", "Together these used 8.6 vCPU-hours and 4 s of an H100.", "Of these, the runs added for a random alloy's supercell (methods run: r²SCAN, a learned potential, HSE06) used 8.1 vCPU-hours and 4 s of an H100.", "A calculation may also rest on runs that weren't added for it.", "Its runs, timed or not, include those on its pure end members."]}}